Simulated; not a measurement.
{"material": "amorphous SiO₂/largely crystalline HfO₂ with an oxide layer of 75% Lu and 25% Be", "family": "dipole layers between amorphous silica and largely crystalline hafnia", "design": {"dopant": "Lu", "codopant": "Be", "share": 25}, "added_cations_1e14_per_cm2": {"Be": 1.81, "Lu": 5.44}, "method": "Learned potentials made this structure. NEP89 quenched the two films, and PET-MAD relaxed them, and then, with every mass set to 25 u, melted the middle of the stack at 5000 K, held it at 3200 K for 4.5 ps, cooled it to 1400 K in 9 ps and then to 100 K, and relaxed it. r²SCAN at 500 eV (PAW, Γ point, dipole correction) then relaxed it for up to 12 steps, towards 0.12 eV/Å. Atoms tagged 0 stayed where the potentials put them, and those tagged 2 moved as one body. The undoped stacks' and crystalline oxides' values were calculated beforehand in the DFT code, with the same PAW files. A threshold shift is the vacuum step of a blank, which is the same stack with a layer of HfO₂, less this stack's.", "check_against_measurements": "This method missed its check: for six elements, differences between mean shifts were 0.32 V off, where 0.25 was allowed and predicting no change gives 0.44. That supports a large change's direction, and not its size. The other quantities are unchecked. No measured shift was compared for Be. No measured shift was compared for Lu.", "limits": "There is no silicon channel, gate metal or fixed charge, and the layer was put at the interface by hand. The potentials have no explicit long-range electrostatics. PET-MAD's energies favour large dipoles more than r²SCAN's do, so it probably exaggerates differences between layers. The slab's free faces can set its gap. The melt's height is fixed by an assumed volume for each oxide, which the added thickness mostly repeats.", "note": "This is one small glass. Its step scatters from glass to glass by 0.6 to 1.2 V, depending on the layer, so only the mean of many is a prediction. A state's shares are as the DFT code divides it among the atoms, and another division would give other shares.", "zero_of_the_shifts": "The blank only adds HfO₂ to HfO₂, which should shift nothing, yet its vacuum step lies 0.26 ± 0.05 V from that of the stack with no layer, for an unknown cause. So the zero of these shifts is unsure by about that much, and those from the blank were mostly more negative than the measured ones. This layer's mean shift is negative from the blank and positive from the stack with no layer, so the calculation doesn't show which way it moves a threshold.", "threshold_shift_of_all_cells_V": {"mean": -0.246, "standard_error": 0.077, "cells": 128, "mean_from_the_stack_with_no_layer": 0.019}, "r2SCAN": {"vacuum_step_hafnia_less_silica_eV": -0.693, "slab_gap_eV": 4.352, "highest_filled_state_shares": {"O": 0.95, "Si": 0.0, "Hf": 0.04, "Be": 0.0, "Lu": 0.0}, "lowest_empty_state_shares": {"O": 0.39, "Si": 0.0, "Hf": 0.61, "Be": 0.0, "Lu": 0.0}, "threshold_shift_V": -0.951, "largest_force_left_eV_per_angstrom": 0.076, "dopants": {"Be": {"effective_coordination_number": 2.92, "oxygen_bond_angstrom": 1.545, "share_of_its_oxygens_on_Si": 0.67, "share_of_its_oxygens_on_Hf": 0.33}, "Lu": {"effective_coordination_number": 5.12, "oxygen_bond_angstrom": 2.227, "share_of_its_oxygens_on_Si": 0.44, "share_of_its_oxygens_on_Hf": 0.59}}, "Si_O_Si_bridges": 43, "oxygens_on_one_Si": 10, "O_O_bonds": 0}, "structure_from_the_learned_potentials": {"cell_angstrom": [10.5, 10.5, 28.0], "elements": "O Si Si O O Si Si O O Si O O Si O O O O O Si O O O O O O O O O Si O O Si O O O Si Si O O O Si O O O Si O O Si O O Si Si Si O Si O O O O Si O O Si Si Si O Si Si O O O O O O Hf O Hf Hf O O O O Hf Hf O Hf O O O O O O Hf Hf O O Hf Hf O O Hf O O Hf Hf O O O O Hf Hf O O Hf O O Hf O O O O O Hf O O Hf O Hf O Hf O O O O Hf O O O Hf O O O O Hf Be O O Lu O O O Lu Be O O Lu O Lu O O Lu Lu O", "tags": "0111010000010110100011110101010100000000111101111010001110010101110110011122112221212211122212112211221222211112112111221212121112222212112211211111111111111111111", "positions_angstrom": [[0.079, 10.281, 7.505], [9.917, 3.732, 10.535], [6.414, 5.413, 11.113], [0.802, 3.628, 9.656], [1.404, 2.57, 7.302], [7.137, 3.372, 8.983], [5.028, 10.358, 6.87], [2.867, 2.865, 5.191], [10.083, 4.404, 7.525], [9.795, 4.608, 5.914], [2.537, 8.238, 8.274], [8.687, 3.54, 9.48], [1.362, 2.436, 5.68], [9.236, 8.211, 11.941], [2.687, 0.181, 9.457], [9.0, 10.304, 5.346], [6.769, 9.331, 11.552], [5.268, 10.115, 8.449], [1.043, 3.939, 8.101], [8.203, 4.44, 5.562], [8.566, 9.536, 9.545], [6.341, 6.982, 10.795], [5.1, 2.853, 14.742], [0.742, 9.021, 9.906], [4.459, 1.349, 6.566], [6.752, 0.633, 14.731], [0.972, 0.906, 5.29], [4.348, 8.629, 10.388], [0.024, 10.211, 5.868], [10.182, 5.141, 11.431], [4.045, 9.175, 6.337], [5.385, 1.984, 11.027], [6.815, 3.069, 7.346], [0.403, 8.743, 5.347], [2.076, 5.134, 7.706], [9.358, 0.05, 8.558], [3.682, 5.298, 7.928], [0.218, 3.483, 5.153], [10.279, 6.094, 5.464], [7.656, 1.917, 5.227], [5.562, 8.246, 11.421], [2.931, 5.26, 14.266], [7.478, 4.931, 12.166], [4.111, 2.985, 10.772], [0.621, 7.326, 6.087], [3.87, 5.343, 9.522], [6.027, 2.054, 12.497], [4.213, 10.098, 9.719], [4.746, 0.538, 10.886], [2.228, 7.192, 5.876], [1.222, 0.058, 10.137], [4.264, 2.882, 6.037], [7.805, 0.562, 6.091], [8.265, 0.832, 7.636], [5.59, 1.525, 14.008], [6.476, 2.158, 9.832], [6.46, 4.718, 9.616], [6.435, 10.212, 6.087], [4.238, 3.925, 7.295], [1.127, 5.947, 11.393], [4.31, 6.599, 7.175], [1.21, 6.526, 9.897], [3.308, 7.849, 6.885], [3.756, 4.544, 10.928], [1.136, 7.792, 8.939], [10.357, 0.923, 9.618], [7.058, 3.302, 5.775], [8.381, 9.358, 11.221], [4.944, 5.125, 11.894], [5.545, 3.432, 5.158], [0.199, 7.421, 7.671], [9.782, 2.708, 11.744], [9.681, 8.89, 17.017], [10.077, 5.215, 16.977], [4.24, 3.699, 21.321], [0.358, 3.702, 22.796], [3.513, 7.349, 17.052], [1.172, 5.224, 15.39], [5.655, 5.454, 20.838], [3.125, 5.449, 21.033], [2.8, 0.198, 22.844], [4.599, 7.111, 15.233], [6.903, 1.948, 22.422], [0.528, 5.316, 18.766], [8.377, 5.45, 21.034], [6.904, 8.948, 22.422], [2.154, 5.701, 17.599], [4.306, 9.253, 16.479], [7.517, 8.555, 15.462], [8.049, 7.198, 22.845], [5.608, 3.702, 22.793], [5.652, 1.952, 20.836], [3.199, 3.745, 17.645], [1.654, 8.947, 22.423], [8.996, 0.181, 11.939], [9.744, 0.216, 19.237], [1.654, 5.448, 22.424], [4.241, 7.2, 21.323], [10.187, 7.176, 19.114], [1.61, 3.48, 18.914], [1.654, 1.948, 22.422], [0.358, 0.202, 22.795], [1.036, 0.443, 11.696], [9.491, 3.699, 21.322], [9.49, 7.201, 21.322], [0.358, 7.204, 22.798], [0.403, 1.953, 20.838], [6.796, 3.489, 18.254], [1.286, 0.77, 17.754], [0.642, 1.841, 15.482], [5.807, 5.381, 18.66], [3.126, 8.948, 21.034], [2.373, 0.77, 15.44], [8.335, 4.014, 17.102], [8.05, 0.198, 22.844], [9.552, 3.799, 19.138], [2.976, 7.352, 13.821], [4.485, 3.783, 19.254], [2.799, 7.196, 22.846], [3.126, 1.951, 21.032], [7.513, 5.921, 17.684], [8.376, 8.95, 21.033], [3.207, 0.14, 17.389], [2.8, 3.698, 22.847], [4.653, 5.067, 16.911], [9.49, 0.2, 21.32], [4.265, 0.296, 19.156], [5.721, 1.73, 18.656], [7.015, 0.701, 17.721], [4.239, 0.2, 21.321], [5.608, 0.204, 22.794], [0.405, 5.454, 20.839], [8.376, 1.95, 21.032], [5.607, 7.202, 22.797], [0.323, 9.056, 18.6], [0.404, 8.952, 20.838], [0.173, 3.515, 14.434], [10.07, 0.326, 14.702], [6.905, 5.448, 22.423], [5.655, 8.952, 20.839], [4.529, 6.948, 18.829], [7.689, 4.462, 15.29], [8.05, 3.698, 22.846], [0.112, 2.005, 18.761], [10.006, 1.217, 11.475], [4.452, 0.337, 13.877], [9.985, 6.167, 14.594], [8.799, 7.092, 16.243], [9.594, 2.224, 16.899], [2.298, 9.252, 13.72], [1.866, 3.415, 16.21], [5.059, 4.878, 14.756], [2.996, 0.017, 14.259], [2.32, 4.845, 11.567], [1.958, 7.225, 15.576], [5.632, 9.089, 14.737], [2.23, 8.774, 17.991], [9.035, 4.566, 13.512], [1.377, 7.072, 12.512], [4.868, 7.998, 12.876], [8.292, 10.49, 16.138], [0.152, 9.412, 13.066], [4.179, 1.99, 17.294]]}, "structure_after_r2SCAN": {"cell_angstrom": [10.5, 10.5, 28.0], "elements": "O Si Si O O Si Si O O Si O O Si O O O O O Si O O O O O O O O O Si O O Si O O O Si Si O O O Si O O O Si O O Si O O Si Si Si O Si O O O O Si O O Si Si Si O Si Si O O O O O O Hf O Hf Hf O O O O Hf Hf O Hf O O O O O O Hf Hf O O Hf Hf O O Hf O O Hf Hf O O O O Hf Hf O O Hf O O Hf O O O O O Hf O O Hf O Hf O Hf O O O O Hf O O O Hf O O O O Hf Be O O Lu O O O Lu Be O O Lu O Lu O O Lu Lu O", "tags": "0111010000010110100011110101010100000000111101111010001110010101110110011122112221212211122212112211221222211112112111221212121112222212112211211111111111111111111", "positions_angstrom": [[0.079, 10.281, 7.505], [9.923, 3.65, 10.487], [6.415, 5.397, 11.132], [0.813, 3.558, 9.636], [1.404, 2.57, 7.302], [7.143, 3.301, 8.973], [5.028, 10.358, 6.87], [2.867, 2.865, 5.191], [10.083, 4.404, 7.525], [9.795, 4.608, 5.914], [2.537, 8.238, 8.274], [8.699, 3.442, 9.442], [1.362, 2.436, 5.68], [9.286, 8.104, 11.823], [2.693, 0.174, 9.413], [9.0, 10.304, 5.346], [6.823, 9.286, 11.459], [5.268, 10.115, 8.449], [1.043, 3.939, 8.101], [8.203, 4.44, 5.562], [8.601, 9.483, 9.492], [6.388, 6.93, 10.663], [5.222, 2.744, 14.556], [0.782, 9.014, 9.936], [4.459, 1.349, 6.566], [6.96, 0.562, 14.607], [0.972, 0.906, 5.29], [4.371, 8.591, 10.328], [0.024, 10.211, 5.868], [10.158, 5.081, 11.345], [4.045, 9.175, 6.337], [5.438, 1.914, 10.973], [6.815, 3.069, 7.346], [0.403, 8.743, 5.347], [2.076, 5.134, 7.706], [9.358, 0.05, 8.558], [3.682, 5.298, 7.928], [0.218, 3.483, 5.153], [10.279, 6.094, 5.464], [7.656, 1.917, 5.227], [5.629, 8.202, 11.302], [3.105, 5.133, 14.075], [7.372, 4.977, 12.324], [4.182, 2.955, 10.787], [0.621, 7.326, 6.087], [3.901, 5.314, 9.513], [6.225, 1.967, 12.367], [4.206, 10.076, 9.702], [4.729, 0.498, 10.882], [2.228, 7.192, 5.876], [1.235, 0.072, 10.112], [4.264, 2.882, 6.037], [7.805, 0.562, 6.091], [8.265, 0.832, 7.636], [5.777, 1.41, 13.873], [6.466, 2.045, 9.724], [6.495, 4.61, 9.694], [6.435, 10.212, 6.087], [4.238, 3.925, 7.295], [1.115, 5.879, 11.335], [4.31, 6.599, 7.175], [1.199, 6.494, 9.856], [3.308, 7.849, 6.885], [3.763, 4.499, 10.909], [1.136, 7.791, 8.94], [10.365, 0.913, 9.599], [7.058, 3.302, 5.775], [8.44, 9.285, 11.164], [4.917, 5.151, 11.871], [5.545, 3.432, 5.158], [0.199, 7.421, 7.671], [9.751, 2.659, 11.722], [9.916, 8.74, 16.79], [10.307, 5.041, 16.769], [4.489, 3.52, 21.079], [0.607, 3.523, 22.553], [3.716, 7.213, 16.865], [1.356, 5.032, 15.149], [5.904, 5.275, 20.596], [3.374, 5.27, 20.791], [3.049, 0.019, 22.602], [4.792, 6.962, 15.058], [7.152, 1.769, 22.179], [0.789, 5.132, 18.532], [8.626, 5.271, 20.791], [7.153, 8.769, 22.179], [2.415, 5.552, 17.4], [4.515, 9.117, 16.272], [7.724, 8.415, 15.287], [8.298, 7.019, 22.603], [5.858, 3.523, 22.551], [5.902, 1.773, 20.594], [3.46, 3.59, 17.371], [1.904, 8.768, 22.181], [9.057, 0.083, 11.903], [10.04, 0.037, 18.994], [1.903, 5.269, 22.182], [4.49, 7.021, 21.08], [10.403, 6.989, 18.866], [1.852, 3.31, 18.651], [1.903, 1.77, 22.179], [0.607, 0.023, 22.552], [1.08, 0.462, 11.672], [9.74, 3.52, 21.079], [9.739, 7.022, 21.079], [0.607, 7.025, 22.555], [0.652, 1.774, 20.596], [7.042, 3.327, 18.09], [1.497, 0.734, 17.37], [0.887, 1.66, 15.309], [6.029, 5.217, 18.429], [3.376, 8.769, 20.791], [2.62, 0.642, 15.157], [8.559, 3.839, 16.933], [8.299, 0.019, 22.602], [9.791, 3.63, 18.907], [3.145, 7.209, 13.675], [4.702, 3.616, 19.009], [3.048, 7.017, 22.604], [3.375, 1.772, 20.79], [7.746, 5.76, 17.495], [8.625, 8.771, 20.791], [3.418, 0.016, 17.139], [3.049, 3.519, 22.605], [4.925, 4.898, 16.681], [9.739, 0.021, 21.078], [4.464, 0.149, 18.912], [5.938, 1.571, 18.437], [7.256, 0.532, 17.563], [4.488, 0.021, 21.078], [5.857, 0.024, 22.552], [0.654, 5.275, 20.597], [8.625, 1.771, 20.789], [5.856, 7.024, 22.555], [0.54, 8.852, 18.383], [0.654, 8.774, 20.595], [0.335, 3.349, 14.259], [10.293, 0.147, 14.544], [7.154, 5.269, 22.181], [5.904, 8.773, 20.596], [4.75, 6.789, 18.618], [7.801, 4.27, 15.147], [8.299, 3.519, 22.604], [0.345, 1.852, 18.523], [10.046, 1.16, 11.546], [4.692, 0.189, 13.679], [10.124, 5.992, 14.406], [9.012, 6.946, 16.081], [9.768, 2.059, 16.688], [2.489, 9.127, 13.468], [2.076, 3.275, 15.98], [5.389, 4.771, 14.492], [3.215, -0.118, 13.984], [2.288, 4.75, 11.475], [2.135, 7.102, 15.405], [5.841, 8.943, 14.568], [2.443, 8.667, 17.779], [9.126, 4.381, 13.419], [1.42, 6.978, 12.458], [5.003, 7.892, 12.757], [8.522, 10.355, 15.967], [0.313, 9.222, 12.946], [4.43, 1.829, 17.039]]}, "run_times": ["melt and quench of 2 cells with the learned potential PET-MAD, 64 runs (163 atoms): 2,660 to 5,688 s each on 4 vCPUs (AMD EPYC, Intel Xeon).", "r²SCAN relaxation, 128 runs (163 atoms): 134 to 571 s each on 16 vCPUs (AMD EPYC, Intel Xeon).", "HSE06 single point, 4 runs (163 atoms): 427 to 854 s each on 16 vCPUs (AMD EPYC, Intel Xeon)."]}